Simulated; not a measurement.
{"title": "The resistivity that dilute Ar adds to NiAl", "method": "Plane-wave PAW DFT in our DFT code, at 570 eV with a Fermi–Dirac smearing of 0.1 eV. In a small cell of 64 sites, r²SCAN relaxed each defect from one or more shaken starts with no symmetry, and the lowest end was searched for lower electronic and magnetic states in each functional but LAK, which is run without spin, and only where r²SCAN finds no moment. A moment that gains under 0.01 eV is dropped. That form, and up to two within 0.2 eV of it, were then relaxed with their symmetry held in a large cell of 216 sites at the crystal's own lattice, which chose between them. The resistivity is that of a lone defect in the infinite metal, to all orders in the large cell's self-consistent potential (on 3×3×3 k-points), and is averaged over its equivalent sites and orientations. One at.% is one defect for each 100 of the crystal's atoms. PBEsol, RPBE and LAK take the same structure, scaled to their own volume of the crystal. It's the cold, dilute limit, with no phonons, clusters or Kondo effect, and with no spin–orbit coupling unless that is named.", "our tests": "In our r²SCAN tests on about ten symmetric defects in six good metals, a denser mesh or a smearing of 0.04 eV changed the resistivity by at most 2%, and a cell of half the size by at most 4% (or 5% for one very weak scatterer). On 28 impurities' places, about twice as many fresh starts of the same kinds found nothing lower by more than about 0.01 eV, but other kinds of start often did. The functionals' spread is no bound on the error. Where H, B, C, N, O, F, P, S, Cl or Ar stands for a host atom, it was also searched from farther off that site. That found a lower form or pair at about one site in five, as their records say. Other guests had that search only in a few roomy hosts. About 600 of the searched sites also had a wider search in VASP, which led to a still lower form or pair at about 4% of them, so some of the rest probably have one too.", "lab check": "This method passed its lab check on elemental metals. The main method differed from the measured residual resistivities of 67 solutes and vacancies, in 12 elemental metals, by 30% on average, where our limit for passing is 35%. The 6 vacancies were off by a factor of 1.6 on average (5 too high), and the 12 solutes in cobalt by a factor of 1.6 on average (11 too low). The worst was a magnetic solute, too low by a factor of 4.9 in r²SCAN, but within a quarter in three other functionals. The main method differed from 6 less certain values, among them Ru's only two, by a factor of 2.3 on average. We found no measurement for Rh, Ir or a compound.", "host": {"formula": "NiAl", "structure": "CsCl type", "space group": "Pm-3m (221)", "a, b and c in r²SCAN, Å": [2.864, 2.864, 2.864]}, "defects": [{"defect": "Ar on the Ni site", "the added resistivity in the dilute limit, in µΩ·cm per at.%, as a mean over directions": {"r²SCAN": 14.8, "PBEsol": 14.5, "RPBE": 14.2, "LAK": 15.1}, "the methods' range, as % of their mean": 6, "that resistivity from the small cell, in r²SCAN": {"relaxed": 14.9, "with the host's atoms left on their sites": 13.6}, "the relaxed defect, in r²SCAN": {"nearest atoms' distances from it, Å (and those of their sites in the perfect crystal)": ["8 Al at 2.66 (2.48)", "6 Ni at 2.96 (2.86)"], "largest move of a host atom, Å": 0.18, "swelling of the crystal at a fixed number of sites, Å³, from the stress": 17.0, "Bader charge, e": -0.43, "host atoms' median Bader charges, e": {"Ni": -1.96, "Al": 1.94}}, "search": {"starts": 2, "of which ended in this form": 2}}, {"defect": "Ar on the Al site", "the added resistivity in the dilute limit, in µΩ·cm per at.%, as a mean over directions": {"r²SCAN": 11.8, "PBEsol": 11.7, "RPBE": 11.5, "LAK": 11.9}, "the methods' range, as % of their mean": 3, "that resistivity from the small cell, in r²SCAN": {"relaxed": 11.4, "with the host's atoms left on their sites": 11.5}, "the relaxed defect, in r²SCAN": {"nearest atoms' distances from it, Å (and those of their sites in the perfect crystal)": ["8 Ni at 2.65 (2.48)", "6 Al at 2.93 (2.86)"], "largest move of a host atom, Å": 0.17, "swelling of the crystal at a fixed number of sites, Å³, from the stress": 12.4, "Bader charge, e": -0.2, "host atoms' median Bader charges, e": {"Ni": -1.94, "Al": 1.95}}, "search": {"starts": 2, "of which ended in this form": 2}}], "where it sits": {"about": "Each place's energy over the lowest one's, in eV, with any host atom that it replaces returned to the crystal. Vibrations are left out, and this doesn't say how much dissolves. The energies depend on the host's chemical potentials, and are given at the two outer bounds, where one of its own point defects costs nothing. A compound that forms a second phase first can stop an eV or more short of either. A functional is left out if those defects lack it, or if in it they would form by themselves. A place that is lowest at both bounds is lowest at any composition, and otherwise these don't settle it.", "at the bound that is rich in Ni": {"on the Ni site": {"r²SCAN": 1.25, "PBEsol": 1.05, "RPBE": 1.04}, "on the Al site": {"r²SCAN": 0.0, "PBEsol": 0.0, "RPBE": 0.0}}, "at the bound that is rich in Al": {"on the Ni site": {"r²SCAN": 0.0, "PBEsol": 0.0, "RPBE": 0.0}, "on the Al site": {"r²SCAN": 0.8, "PBEsol": 0.94, "RPBE": 0.77}}, "halfway between those": {"on the Ni site": {"r²SCAN": 0.23, "PBEsol": 0.05, "RPBE": 0.13}, "on the Al site": {"r²SCAN": 0.0, "PBEsol": 0.0, "RPBE": 0.0}}}, "series": ["The resistivity of Ar in place of an atom in conductors for wiring", "The resistivity of foreign atoms on the Ni site of NiAl", "The resistivity of foreign atoms on the Al site of NiAl"], "structures, in r²SCAN": {"crystal": {"primitive vectors, Å": [[2.864, 0.0, 0.0], [0.0, 2.864, 0.0], [0.0, 0.0, 2.864]], "atoms, Å": ["Ni 0 0 0", "Al 1.432 1.432 1.432"], "supercell, in primitive vectors": [[3, 3, 3], [-3, 3, -3], [-3, -3, 3]]}, "Ar on the Ni site": {"place in the crystal, Å": [0.0, 0.0, 0.0], "nearest atoms, from there": ["Ar 0 0 0", "Al 1.534 -1.534 -1.534", "Al -1.534 1.534 1.534", "Al 1.534 1.534 1.534", "Al 1.534 1.534 -1.534", "Al 1.534 -1.534 1.534", "Al -1.534 -1.534 -1.534", "Al -1.534 -1.534 1.534", "Al -1.534 1.534 -1.534", "Ni 2.958 0 0", "Ni -2.958 0 0", "Ni 0 0 2.958", "Ni 0 0 -2.958", "Ni 0 2.958 0", "Ni 0 -2.958 0", "Ni 0 2.846 -2.846", "Ni 0 -2.846 2.846", "Ni 0 -2.846 -2.846", "Ni 2.846 2.846 0", "Ni 2.846 -2.846 0", "Ni 2.846 0 2.846", "Ni 2.846 0 -2.846", "Ni -2.846 0 2.846", "Ni -2.846 2.846 0", "Ni 0 2.846 2.846", "Ni -2.846 -2.846 0", "Ni -2.846 0 -2.846"]}, "Ar on the Al site": {"place in the crystal, Å": [1.432, 1.432, 1.432], "nearest atoms, from there": ["Ar 0 0 0", "Ni 1.529 -1.529 -1.529", "Ni 1.529 1.529 -1.529", "Ni 1.529 -1.529 1.529", "Ni -1.529 -1.529 -1.529", "Ni -1.529 -1.529 1.529", "Ni -1.529 1.529 -1.529", "Ni -1.529 1.529 1.529", "Ni 1.529 1.529 1.529", "Al 2.932 0 0", "Al -2.932 0 0", "Al 0 0 2.932", "Al 0 0 -2.932", "Al 0 2.932 0", "Al 0 -2.932 0", "Al 0 2.872 -2.872", "Al 0 -2.872 2.872", "Al 0 -2.872 -2.872", "Al 2.872 2.872 0", "Al 2.872 -2.872 0", "Al 2.872 0 2.872", "Al 2.872 0 -2.872", "Al -2.872 0 2.872", "Al -2.872 2.872 0", "Al 0 2.872 2.872", "Al -2.872 -2.872 0", "Al -2.872 0 -2.872"]}}, "run_times": ["r²SCAN relaxation of the perfect crystal in our DFT code (2 atoms): 6 s on 8 vCPUs (AMD EPYC).", "r²SCAN relaxations from several starts, without symmetry, in our DFT code, 2 runs (64 atoms): 362 to 661 s each on 16 vCPUs (AMD EPYC, AMD EPYC 9755).", "r²SCAN search for lower electronic states in our DFT code, 2 runs (64 atoms): 398 to 729 s each on 16 vCPUs (Intel Xeon, Intel Xeon 6975P-C).", "PBEsol stresses of the perfect crystal, for its volume, in our DFT code (2 atoms): 8 s on 8 vCPUs (AMD EPYC).", "PBEsol search for lower electronic states in our DFT code, 2 runs (64 atoms): 85 to 90 s each on 16 vCPUs (Intel Xeon 6975P-C).", "RPBE stresses of the perfect crystal, for its volume, in our DFT code (2 atoms): 9 s on 8 vCPUs (AMD EPYC).", "RPBE search for lower electronic states in our DFT code, 2 runs (64 atoms): 81 to 95 s each on 16 vCPUs (AMD EPYC, Intel Xeon 6975P-C).", "r²SCAN relaxation in our DFT code, 2 runs (216 atoms): 83 to 183 s each on 16 vCPUs (Intel Xeon).", "r²SCAN residual resistivity in our DFT code, 6 runs (64 to 216 atoms): 30 to 339 s each on 16 vCPUs (AMD EPYC 9755, Intel Xeon, Intel Xeon 6975P-C).", "PBEsol residual resistivity in our DFT code, 2 runs (216 atoms): 251 to 420 s each on 16 vCPUs (Intel Xeon, Intel Xeon 6975P-C).", "RPBE residual resistivity in our DFT code, 2 runs (216 atoms): 125 to 351 s each on 16 vCPUs (AMD EPYC, Intel Xeon Platinum 8488C).", "LAK stresses of the perfect crystal, for its volume, in our DFT code (2 atoms): 10 s on 8 vCPUs (AMD EPYC).", "LAK residual resistivity in our DFT code, 2 runs (216 atoms): 397 to 538 s each on 16 vCPUs (Intel Xeon, Intel Xeon Platinum 8375C).", "r²SCAN single point on the perfect supercell in our DFT code, 2 runs (64 to 216 atoms): 8 to 15 s each on 16 vCPUs (AMD EPYC).", "PBEsol single point on the perfect supercell in our DFT code (216 atoms): 15 s on 16 vCPUs (AMD EPYC).", "RPBE single point on the perfect supercell in our DFT code (216 atoms): 14 s on 16 vCPUs (AMD EPYC).", "r²SCAN stresses of the perfect crystal, for its volume, in our DFT code (2 atoms): 9 s on 8 vCPUs (AMD EPYC)."]}